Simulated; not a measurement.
{"material": "amorphous Si₂₂Sb₁₂Se₃₉Te₂₇", "nominal_atomic_percent": {"Sb": 12.0, "Se": 39.0, "Si": 22.0, "Te": 27.0}, "how_its_cells_were_made": "A learned potential (a NEP) cooled 6 melts of about 100 atoms (starting temperature 1200 K) at 0.7 K/ps, under 0.3 GPa, and another, PET-MAD, annealed them. VASP, in r²SCAN+rVV10 without spin, then relaxed each glass's atoms and volume at 0 K. The melts were cooled under a load, which was chosen to bring six trial glasses near their measured densities. So fast a quench leaves more disorder than a real glass has, and the composition may really crystallise or unmix.", "cell": "Number 1 of 6. One cell's values scatter about the glass's.", "atoms_in_the_cell": {"Sb": 12, "Se": 39, "Si": 22, "Te": 27}, "structure": {"method": "A learned potential's quench, last relaxed in r²SCAN+rVV10 by our DFT code.", "cubic_cell_side_angstrom": 14.866, "positions_angstrom": {"Sb": [[4.34, 13.98, 10.33], [10.23, 11.05, 11.93], [13.92, 2.07, 2.08], [9.41, 5.62, 6.72], [12.12, 8.41, 7.92], [14.19, 4.73, 8.49], [4.3, 12.94, 6.56], [8.18, 12.52, 3.17], [7.53, 3.96, 9.87], [11.29, 6.37, 2.52], [4.37, 6.77, 3.45], [9.45, 8.43, 14.45]], "Se": [[12.3, 6.87, 10.13], [1.81, 6.27, 0.59], [4.31, 5.79, 12.57], [14.56, 12.73, 7.37], [6.78, 7.09, 10.37], [2.84, 8.82, 3.12], [5.17, 13.52, 4.17], [14.85, 1.16, 13.39], [5.64, 14.56, 0.73], [9.66, 5.26, 9.31], [0.97, 7.37, 10.48], [9.85, 8.5, 11.89], [3.69, 11.5, 1.34], [11.42, 9.03, 2.71], [8.73, 1.53, 13.64], [3.57, 5.46, 9.11], [7.75, 10.06, 2.26], [1.79, 11.83, 4.41], [14.74, 9.76, 1.43], [13.99, 0.36, 10.08], [13.56, 7.61, 13.51], [13.56, 4.23, 0.62], [2.16, 14.82, 2.23], [13.64, 11.33, 13.24], [0.41, 3.95, 10.94], [3.31, 2.41, 14.43], [7.97, 4.44, 12.5], [14.59, 6.68, 3.38], [6.1, 0.02, 12.0], [11.24, 14.32, 12.27], [2.42, 13.6, 13.39], [4.13, 9.15, 10.55], [2.58, 0.03, 6.48], [12.14, 3.09, 8.51], [1.17, 3.28, 3.05], [5.3, 11.45, 13.18], [1.0, 11.08, 10.2], [7.9, 11.73, 5.72], [2.09, 9.46, 13.47]], "Si": [[13.07, 14.41, 6.75], [13.66, 1.43, 8.07], [0.37, 5.06, 1.89], [9.41, 10.04, 5.63], [6.96, 12.83, 12.39], [4.53, 6.88, 10.6], [2.24, 0.98, 12.97], [9.9, 14.51, 14.11], [6.59, 6.21, 12.51], [14.02, 2.18, 11.5], [4.3, 12.98, 14.57], [3.25, 12.97, 3.03], [4.63, 6.17, 7.19], [13.82, 8.09, 11.29], [13.84, 10.47, 11.11], [1.97, 9.26, 11.19], [14.74, 9.49, 14.06], [9.3, 8.95, 3.54], [10.19, 1.48, 11.84], [1.1, 7.9, 2.04], [0.96, 13.58, 5.64], [3.95, 1.12, 1.34]], "Te": [[11.74, 11.05, 5.69], [10.75, 13.44, 6.8], [11.82, 3.36, 3.67], [8.31, 0.78, 4.69], [8.94, 1.39, 9.68], [0.63, 2.72, 6.94], [7.54, 2.37, 2.57], [11.99, 11.37, 9.7], [8.62, 6.55, 3.59], [2.94, 1.55, 10.6], [5.95, 8.75, 4.79], [2.83, 5.66, 5.53], [8.43, 12.49, 14.46], [5.94, 14.66, 8.06], [11.87, 3.3, 12.23], [10.41, 5.84, 14.75], [10.41, 2.3, 5.84], [6.53, 4.69, 6.53], [9.16, 8.5, 7.68], [4.87, 2.79, 3.03], [4.88, 8.68, 7.31], [10.99, 12.59, 2.6], [13.91, 14.62, 4.37], [6.7, 7.79, 14.43], [8.06, 11.9, 10.33], [12.39, 6.25, 6.19], [10.8, 0.23, 1.5]]}}, "density": {"method": "The volume that VASP's r²SCAN+rVV10 gave after the learned potential's quench.", "known_error": "It was about 4% under the measured density in 32 chalcogenide glasses and films.", "g_per_cm3": 4.35}, "thermal_conductivity": {"method": "Calculated by the harmonic theory of Allen and Feldman, in r²SCAN+rVV10 without spin, by our plane-wave PAW DFT code. That relaxed the cell's atoms again at its volume, to 0.003 eV/Å, and found its force constants by perturbation theory, at 300 eV and Γ. They were interpolated to 4×4×4 wavevectors, with the long-ranged forces of the Born charges. A mode's diffusivity sums its couplings to the others by the heat flux, and we gave that sum's delta function a Gaussian's standard deviation of 0.4 meV, which is four spacings of the lower half of the modes. The modes have Bose–Einstein statistics, and the structure is frozen at every temperature. Anharmonicity, the long free paths of sound waves, any electrons' heat and a film's interfaces are left out.", "known_error": "It usually reads low, and it failed its check on changes. For about 35 chalcogenide glasses and films at room temperature, it gave a median of about 0.75 of the measured value, and 0.6 to 1.15 for eight in ten. Most bulk selenides read about 0.7, as did Ge₂Sb₂Te₅, the best-measured film, while one laboratory's films and two Te-rich glasses mostly read high. It followed the changes among bulk Ge–Ga–Se glasses, but among like tellurides it did worse than assuming none. Other temperatures are unchecked, and many such glasses soften or crystallise below 600 K.", "at_300_k_w_per_m_k": 0.126, "along_x_y_and_z_at_300_k_w_per_m_k": [0.137, 0.102, 0.138], "by_temperature_w_per_m_k": {"100 K": 0.114, "150 K": 0.12, "200 K": 0.123, "250 K": 0.125, "300 K": 0.126, "400 K": 0.127, "500 K": 0.127, "600 K": 0.128}}, "dielectric_response": {"method": "Perturbation theory in r²SCAN+rVV10 by our DFT code, on one shifted k-point, with the ions' part from the harmonic modes at Γ. One soft mode can dominate that part in a cell.", "known_error": "These weren't checked against measurements, and defect levels in a quenched cell's gap can inflate them. In 99 chalcogenide cells the electronic constant was a median 6% above that of a method in VASP, and the static one 9%.", "electronic_dielectric_constant": 7.86, "static_dielectric_constant": 12.2, "mean_born_charges_e": {"Sb": 2.62, "Se": -1.47, "Si": 2.21, "Te": -0.84}}, "run_times": ["r²SCAN+rVV10 relaxation, perturbation theory with a field and Allen–Feldman sums in our DFT code (100 atoms): 1,117 s on 16 vCPUs (AMD EPYC)."]}